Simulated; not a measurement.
{"molecule": "TaF4(NHtBu)", "what": "How (tert-butylamido)tetrafluorotantalum ionises, takes up an electron and breaks into ions, in the gas", "formula": "C4H10F4NTa", "ligands": {"NHtBu": "tert-butylamido"}, "about": "Each species is calculated as one molecule in vacuum, in its lowest form found. Molecules are chosen to fill series, and some have never been made.", "series": ["The ions of TaF4X, in the gas", "Ions by the loss of F from TaF4X, in the gas", "Ions by the loss of X from TaF4X, in the gas"], "method": {"program": "PySCF 2.15.1, with density fitting. Our own code converges most of its orbitals, by direct minimisation, moves the atoms, and does some of its sums in a faster order.", "structures": "Relaxed in ωB97X-D3(BJ) and def2-TZVP (def2-SVP on C and H past 12 atoms), with core potentials beyond Kr, and with diffuse s and p functions for an anion. Differences of its forces gave the harmonic vibrations. Hirshfeld's charges and spins rest on spherical, spin-restricted Hartree–Fock atoms in their ground configurations, with fractional fillings.", "search": "A neutral's shapes, conformers and spins were searched with the learned potential OrbMol-v2, and then with DFT. Each ion was relaxed in its likely spins, first in def2-SVP, from the neutral's structure, from forms that the potential proposed and, with up to 8 atoms, from stretched and bent ones. It's the lowest form that any start reached, even if its bonds changed. Other isomers weren't searched for, and may lie lower.", "energies": "Differences of single points on those structures, with all electrons and scalar relativity (X2C), in x2c-TZVPPall with diffuse s, p and d functions (on H, x2c-TZVPall with a diffuse s). Each electronic state is the lowest found in ωB97X-D3(BJ), and the other methods start from it. Open shells are unrestricted, and so is a singlet where that was found to lower it. The main method is ωB97M-V, whose VV10 term is added after convergence, and B2GP-PLYP is a double hybrid. Each species has the spin that is lowest in ωB97M-V, unless all three other functionals put another lower. PBE0, and r²SCAN more so, tend to spread a hole or an extra electron too widely, which makes such ions too stable. An anion counts only if it holds its electron, in ωB97M-V and at its own structure, since the energy of one that doesn't depends on the basis.", "shared_terms": "Every method's value includes the same spin–orbit shift, from two-component X2C with Boettger's screening, in a split-valence basis, with 30% exact and 70% non-collinear Slater exchange, whose spin part is scaled where a transition metal's spin would otherwise change. In tests that scaling itself lowered a state by up to 0.14 eV (2% of an ionisation energy), and which states had it isn't recorded. The shift can also miss much of a degenerate level's lowering, which matters most in small radicals of heavy metals. Adiabatic values and thresholds are for 0 K, with the same unscaled zero-point energies. Vertical ones have none. An affinity is positive where the anion lies below the neutral.", "neutrals_whose_search_was_refined_in_PBE0-D3(BJ)_in_dft": ["TaF4(NHtBu)", "TaF4", "NHtBu"]}, "checks_against_measurements": ["On 24 measured vertical ionisation energies of transition metals' compounds (d⁰ and d¹⁰ halides and oxides, metallocenes and two carbonyls), ωB97M-V is off by a mean of 0.22 eV (2.3%), which passes the limit of 5% that was set beforehand, as do its trends. It had no case like this one, so this counts as unchecked.", "On 23 measured adiabatic ionisation energies of transition metals' compounds (small oxides, carbonyls, Cp compounds and three monofluorides), ωB97M-V is off by a mean of 0.22 eV (2.9%), which passes the limit of 5% that was set beforehand, as do its trends. It had no case like this one, so this counts as unchecked.", "On 36 measured adiabatic electron affinities of transition metals' compounds (mostly oxides and carbonyls, with only two halides), ωB97M-V is off by a mean of 0.20 eV (9.8%), which passes the limit of 12% that was set beforehand, as do its trends. It had no case like this one, so this counts as unchecked.", "On 14 measured vertical detachment energies (two thirds of them of metal halides' closed-shell anions), ωB97M-V is off by a mean of 0.13 eV (2.7%), but that is too few to judge. It gave no value for 1 more. Its mean signed error is -2.0%, and its largest is 0.22 eV. Its differences between related molecules are 17% off, and 5 of the 5 that are clearly not zero have the right sign. The other methods' mean errors are PBE0-D3(BJ) 11.1% on 14, r²SCAN-D4 15.0% on 14, B2GP-PLYP-D3(BJ) 5.4% on 14, CCSD(T) 1.2% on 14.", "On 16 measured thresholds of dissociative ionisation (of halomethanes, three hydrides and three carbonyls), ωB97M-V is off by a mean of 0.25 eV (2.1%), which passes the limit of 3% that was set beforehand, as do its trends. It had no case like this one, so this counts as unchecked.", "Vertical affinities and the other thresholds have no check of their own."], "check_of_the_search": "120 of these molecules, of up to 25 atoms, were drawn at random and calculated again from other starts, with twice the search. Of 63 main-group ones, 59 kept their ionisation energies and adiabatic affinity within 0.05 eV (about 0.5% of an ionisation energy), and in 1 a value changed by over 0.2 eV or only one search found the ion. Of 57 with a transition metal, 54 kept their ionisation energies and adiabatic affinity within 0.05 eV (about 0.5% of an ionisation energy), and in none a value changed by over 0.2 eV or only one search found the ion.", "check_in_a_second_code": "Psi4 1.11 repeated ωB97M-V's single points for 56 small molecules drawn at random, from its own first guess and with no search for the electronic state. Of 99 adiabatic ionisation energies and affinities, 88 agree within 0.02 eV (about 0.2% of an ionisation energy, or 1% of an affinity), and 9 differ by over 0.1 eV. In 8 of those Psi4's total energies are the higher, as they would be if it stopped in a higher state. The median difference is 0.3 meV. ", "ionisation": {"vertical_ionisation_energy": {"eV": {"ωB97M-V": 10.09, "PBE0-D3(BJ)": 9.9, "r²SCAN-D4": 9.73, "B2GP-PLYP-D3(BJ)": 10.14}, "agreement": "They agree on its sign, and span 0.41 eV (4% of ωB97M-V's).", "of_which_eV": {"spin–orbit": 0.0}}, "adiabatic_ionisation_energy": {"eV": {"ωB97M-V": 9.1, "PBE0-D3(BJ)": 8.95, "r²SCAN-D4": 8.83, "B2GP-PLYP-D3(BJ)": 9.15}, "agreement": "They agree on its sign, and span 0.32 eV (4% of ωB97M-V's).", "of_which_eV": {"zero-point": -0.03, "spin–orbit": 0.0}}, "the_ion's_relaxation_from_the_neutral's_structure_in_ωB97M-V_eV": -0.96, "the_orbital_that_is_emptied_in_ωB97M-V": {"percent_on": {"N 2p": 64, "C 2p": 16, "Ta 5d": 9, "F 2p": 5}, "rms_radius_Å": 1.6, "without_that_electron_it_is_a": "doublet"}}, "attachment": {"vertical_electron_affinity": {"eV": {"ωB97M-V": 0.4, "PBE0-D3(BJ)": 0.39, "r²SCAN-D4": 0.38, "B2GP-PLYP-D3(BJ)": 0.24}, "agreement": "They agree on its sign, and span 0.16 eV (40% of ωB97M-V's).", "of_which_eV": {"spin–orbit": 0.04}}, "adiabatic_electron_affinity": {"eV": {"ωB97M-V": 0.9, "PBE0-D3(BJ)": 0.77, "r²SCAN-D4": 0.66, "B2GP-PLYP-D3(BJ)": 0.75}, "agreement": "They agree on its sign, and span 0.24 eV (27% of ωB97M-V's).", "of_which_eV": {"zero-point": 0.06, "spin–orbit": 0.0}}, "anion's_vertical_detachment_energy": {"eV": {"ωB97M-V": 1.61, "PBE0-D3(BJ)": 1.5, "r²SCAN-D4": 1.34, "B2GP-PLYP-D3(BJ)": 1.42}, "agreement": "They agree on its sign, and span 0.27 eV (17% of ωB97M-V's).", "of_which_eV": {"spin–orbit": 0.03}}, "the_ion's_relaxation_from_the_neutral's_structure_in_ωB97M-V_eV": -0.47, "the_extra_electron's_orbital_in_the_relaxed_anion_in_ωB97M-V": {"percent_on": {"Ta 5d": 72, "F 2p": 13, "beyond the free atoms' filled and partly filled shells": 8}, "rms_radius_Å": 1.5, "without_that_electron_it_is_a": "singlet"}}, "breaking": {"a_threshold_is": "The least energy that an electron has to bring, for two parts at rest in their lowest forms. An ion can appear later than that, since no barrier or rate of breaking is calculated, and attachment happens only at the molecule's resonances, which aren't calculated either. A negative threshold means that the step gives out energy. To break a bond into neutrals or an ion pair, an electron usually has to excite the molecule first, which can take several eV more than the energy given. Only the breaks that are listed were calculated, and another, such as one within a ligand or the loss of H2 or HX, may need less.", "breaks": [{"parts": [{"species": "TaF3(NHtBu)", "name": "(tert-butylamido)trifluorotantalum", "spins": {"TaF3(NHtBu)": "doublet", "TaF3(NHtBu)⁺": "singlet", "TaF3(NHtBu)⁻": "singlet"}, "in_ωB97M-V_eV": {"adiabatic ionisation energy": 6.27, "adiabatic electron affinity": 1.4}}, {"species": "F", "name": "fluorine atom", "spins": {"F": "doublet", "F⁺": "triplet", "F⁻": "singlet"}, "in_ωB97M-V_eV": {"adiabatic ionisation energy": 17.43, "adiabatic electron affinity": 3.34}}], "thresholds": [{"bond dissociation energy at 0 K": "TaF4(NHtBu) → TaF3(NHtBu) + F", "eV": {"ωB97M-V": 6.14, "PBE0-D3(BJ)": 6.01, "r²SCAN-D4": 6.24, "B2GP-PLYP-D3(BJ)": 6.22}, "agreement": "They agree on its sign, and span 0.23 eV (4% of ωB97M-V's).", "of_which_eV": {"zero-point": -0.09, "spin–orbit": -0.01}}, {"dissociative ionisation": "e⁻ + TaF4(NHtBu) → TaF3(NHtBu)⁺ + F + 2 e⁻", "eV": {"ωB97M-V": 12.41, "PBE0-D3(BJ)": 12.22, "r²SCAN-D4": 12.37, "B2GP-PLYP-D3(BJ)": 12.37}, "agreement": "They agree on its sign, and span 0.19 eV (2% of ωB97M-V's).", "of_which_eV": {"zero-point": -0.06, "spin–orbit": -0.03}, "dissociation_energy_of_TaF4(NHtBu)⁺_into_these_in_ωB97M-V_eV": 3.31}, {"dissociative ionisation": "e⁻ + TaF4(NHtBu) → TaF3(NHtBu) + F⁺ + 2 e⁻", "eV": {"ωB97M-V": 23.57, "PBE0-D3(BJ)": 23.45, "r²SCAN-D4": 23.76, "B2GP-PLYP-D3(BJ)": 23.58}, "agreement": "They agree on its sign, and span 0.31 eV (1% of ωB97M-V's).", "of_which_eV": {"zero-point": -0.09, "spin–orbit": -0.01}, "dissociation_energy_of_TaF4(NHtBu)⁺_into_these_in_ωB97M-V_eV": 14.46}, {"dissociative attachment": "e⁻ + TaF4(NHtBu) → TaF3(NHtBu)⁻ + F", "eV": {"ωB97M-V": 4.74, "PBE0-D3(BJ)": 4.86, "r²SCAN-D4": 5.1, "B2GP-PLYP-D3(BJ)": 4.85}, "agreement": "They agree on its sign, and span 0.36 eV (8% of ωB97M-V's).", "of_which_eV": {"zero-point": -0.12, "spin–orbit": 0.01}, "dissociation_energy_of_TaF4(NHtBu)⁻_into_these_in_ωB97M-V_eV": 5.64}, {"dissociative attachment": "e⁻ + TaF4(NHtBu) → TaF3(NHtBu) + F⁻", "eV": {"ωB97M-V": 2.8, "PBE0-D3(BJ)": 2.79, "r²SCAN-D4": 2.95, "B2GP-PLYP-D3(BJ)": 2.86}, "agreement": "They agree on its sign, and span 0.16 eV (6% of ωB97M-V's).", "of_which_eV": {"zero-point": -0.09, "spin–orbit": -0.01}, "dissociation_energy_of_TaF4(NHtBu)⁻_into_these_in_ωB97M-V_eV": 3.7}, {"ion pair": "e⁻ + TaF4(NHtBu) → TaF3(NHtBu)⁺ + F⁻ + e⁻", "eV": {"ωB97M-V": 9.07, "PBE0-D3(BJ)": 9.0, "r²SCAN-D4": 9.08, "B2GP-PLYP-D3(BJ)": 9.01}, "agreement": "They agree on its sign, and span 0.08 eV (1% of ωB97M-V's).", "of_which_eV": {"zero-point": -0.06, "spin–orbit": -0.03}}]}, {"parts": [{"species": "TaF4", "name": "tantalum tetrafluoride", "spins": {"TaF4": "doublet"}, "notes": ["Its ions weren't calculated here."]}, {"species": "NHtBu", "name": "tert-butylaminyl radical", "spins": {"NHtBu": "doublet", "NHtBu⁺": "singlet", "NHtBu⁻": "singlet"}, "in_ωB97M-V_eV": {"adiabatic ionisation energy, to NHtBu⁺ (rearranged)": 4.91, "adiabatic electron affinity": 0.74}, "notes": ["NHtBu⁺ has 1 stretched or broken C–C bond (2.46 Å) and 1 new C–N contact at a bonding distance (1.47 Å).", "In the search's def2-SVP, the lowest form with the neutral's bonds is a triplet 4.4 eV higher, which may not be a minimum."]}], "thresholds": [{"bond dissociation energy at 0 K": "TaF4(NHtBu) → TaF4 + NHtBu", "eV": {"ωB97M-V": 4.03, "PBE0-D3(BJ)": 3.94, "r²SCAN-D4": 3.91, "B2GP-PLYP-D3(BJ)": 4.19}, "agreement": "They agree on its sign, and span 0.28 eV (7% of ωB97M-V's).", "of_which_eV": {"zero-point": -0.13, "spin–orbit": 0.0}}, {"dissociative ionisation": "e⁻ + TaF4(NHtBu) → TaF4 + NHtBu⁺ (rearranged) + 2 e⁻", "eV": {"ωB97M-V": 8.94, "PBE0-D3(BJ)": 8.88, "r²SCAN-D4": 8.95, "B2GP-PLYP-D3(BJ)": 9.1}, "agreement": "They agree on its sign, and span 0.22 eV (2% of ωB97M-V's).", "of_which_eV": {"zero-point": -0.02, "spin–orbit": 0.0}, "dissociation_energy_of_TaF4(NHtBu)⁺_into_these_in_ωB97M-V_eV": -0.16}, {"dissociative attachment": "e⁻ + TaF4(NHtBu) → TaF4 + NHtBu⁻", "eV": {"ωB97M-V": 3.29, "PBE0-D3(BJ)": 3.33, "r²SCAN-D4": 3.28, "B2GP-PLYP-D3(BJ)": 3.46}, "agreement": "They agree on its sign, and span 0.18 eV (5% of ωB97M-V's).", "of_which_eV": {"zero-point": -0.19, "spin–orbit": 0.0}, "dissociation_energy_of_TaF4(NHtBu)⁻_into_these_in_ωB97M-V_eV": 4.19}]}], "notes": ["Some or all of the channels that give an ion of TaF4 are missing here, and they may need much less than those given.", "In ωB97M-V the form found of TaF4(NHtBu)⁺ lies 0.16 eV above TaF4 and NHtBu⁺ (rearranged), so it's at best metastable, and a loose complex of those would be lower."]}, "structures": [{"species": "TaF4(NHtBu)", "spin": "singlet", "in_ωB97X-D3(BJ)": {"parts": [{"part": "Ta", "count": 1, "Hirshfeld_charge_e": 0.92}, {"part": "F", "count": 2, "distances_Å": {"Ta–F": 1.877}, "Hirshfeld_charge_e": -0.23}, {"part": "F", "count": 2, "distances_Å": {"Ta–F": 1.887}, "Hirshfeld_charge_e": -0.22}, {"part": "NHtBu", "count": 1, "distances_Å": {"Ta–N": 1.937}, "Hirshfeld_charge_e": -0.01}], "angles_degrees": {"F–Ta–F": [90, 127, 178], "F–Ta–N": [89, 92, 116]}, "zero_point_energy_eV": 4.026, "atoms_Å": "Ta 0.000 0.000 0.000; F 0.758 -0.595 1.611; F -1.789 -0.157 -0.546; F -0.410 1.650 0.819; F 0.381 -1.677 -0.785; C 2.358 2.805 -0.332; C 1.649 2.222 -1.560; C 2.626 2.146 -2.739; C 0.433 3.073 -1.943; N 1.208 0.831 -1.265; H 2.722 3.822 -0.549; H 1.674 2.865 0.527; H 3.220 2.180 -0.052; H 3.501 1.527 -2.484; H 2.986 3.151 -3.002; H 2.135 1.717 -3.628; H -0.282 3.138 -1.110; H -0.081 2.640 -2.815; H 0.750 4.096 -2.200; H 1.636 0.154 -1.886"}}, {"species": "TaF4(NHtBu)⁺", "spin": "doublet", "⟨S²⟩_in_ωB97M-V": 0.75, "starts_relaxed": {"by the learned potential": 26, "by DFT": 3}, "in_ωB97X-D3(BJ)": {"parts": [{"part": "Ta", "count": 1, "Hirshfeld_charge_e": 1.06, "Hirshfeld_spin": 0.01}, {"part": "F", "count": 2, "distances_Å": {"Ta–F": 1.862}, "Hirshfeld_charge_e": -0.18, "Hirshfeld_spin": 0.03}, {"part": "F", "count": 1, "distances_Å": {"Ta–F": 1.826}, "Hirshfeld_charge_e": -0.14, "Hirshfeld_spin": 0.0}, {"part": "F", "count": 1, "distances_Å": {"Ta–F": 1.815}, "Hirshfeld_charge_e": -0.13, "Hirshfeld_spin": 0.0}, {"part": "NHtBu", "count": 1, "distances_Å": {"Ta–N": 2.171}, "Hirshfeld_charge_e": 0.57, "Hirshfeld_spin": 0.94}], "angles_degrees": {"F–Ta–F": [95, 98, 112, 156], "F–Ta–N": [79, 114, 135]}, "zero_point_energy_eV": 3.998, "atoms_Å": "Ta 0.000 0.000 0.000; F -0.282 0.727 1.691; F 0.999 1.401 -0.610; F 1.040 -1.403 0.492; F -0.484 -0.607 -1.693; C -2.208 1.873 -0.620; C -3.042 0.704 -0.086; C -4.007 0.149 -1.157; C -3.811 1.088 1.199; N -2.125 -0.359 0.267; H -1.662 1.601 -1.541; H -1.526 2.277 0.150; H -2.854 2.717 -0.903; H -4.716 0.946 -1.426; H -4.582 -0.706 -0.770; H -3.461 -0.159 -2.060; H -4.386 0.235 1.589; H -3.124 1.449 1.979; H -4.517 1.893 0.948; H -2.577 -1.205 0.623"}}, {"species": "TaF4(NHtBu)⁻", "spin": "doublet", "⟨S²⟩_in_ωB97M-V": 0.75, "starts_relaxed": {"by the learned potential": 26, "by DFT": 3}, "in_ωB97X-D3(BJ)": {"parts": [{"part": "Ta", "count": 1, "Hirshfeld_charge_e": 0.6, "Hirshfeld_spin": 0.79}, {"part": "F", "count": 2, "distances_Å": {"Ta–F": 1.927}, "Hirshfeld_charge_e": -0.3, "Hirshfeld_spin": 0.01}, {"part": "F", "count": 1, "distances_Å": {"Ta–F": 2.005}, "Hirshfeld_charge_e": -0.34, "Hirshfeld_spin": 0.06}, {"part": "F", "count": 1, "distances_Å": {"Ta–F": 2.007}, "Hirshfeld_charge_e": -0.36, "Hirshfeld_spin": 0.06}, {"part": "NHtBu", "count": 1, "distances_Å": {"Ta–N": 1.987}, "Hirshfeld_charge_e": -0.29, "Hirshfeld_spin": 0.08}], "angles_degrees": {"F–Ta–F": [87, 91, 138, 175], "F–Ta–N": [83, 102, 111]}, "zero_point_energy_eV": 3.962, "atoms_Å": "Ta 0.000 0.000 0.000; F 1.046 -0.647 1.484; F -1.754 -0.270 -0.754; F -0.855 1.276 1.288; F 0.769 -1.409 -1.206; C 1.800 3.087 0.281; C 1.236 2.675 -1.089; C 2.203 3.115 -2.196; C -0.130 3.352 -1.299; N 1.079 1.217 -1.141; H 1.922 4.183 0.355; H 1.117 2.756 1.079; H 2.779 2.609 0.447; H 3.189 2.638 -2.059; H 2.347 4.209 -2.189; H 1.814 2.826 -3.187; H -0.830 3.023 -0.516; H -0.549 3.064 -2.277; H -0.047 4.453 -1.258; H 1.607 0.786 -1.892"}}], "run_times": ["ωB97X-D3(BJ) relaxations of a neutral species, with its vibrations, and its single points in four functionals and with spin–orbit coupling, and its ions at that structure, its Hartree–Fock orbitals and its dipole in small fields, in PySCF (20 atoms): 1,294 s on 16 vCPUs (Intel Xeon).", "search over the ions' shapes, conformers and spins, with the learned potential OrbMol-v2, 3 runs (15 to 20 atoms): 97 to 125 s each on 4 vCPUs (AMD EPYC, Intel Xeon).", "ωB97X-D3(BJ) relaxations of a cation, with its vibrations, and its single points in four functionals and with spin–orbit coupling, in PySCF (20 atoms): 1,545 s on 16 vCPUs (AMD EPYC).", "ωB97X-D3(BJ) relaxations of an anion, with its vibrations, and its single points in four functionals and with spin–orbit coupling, in PySCF (20 atoms): 1,830 s on 16 vCPUs (Intel Xeon).", "search over shapes, conformers and spins, with the learned potential OrbMol-v2 (19 atoms): 33 s on 4 vCPUs (Intel Xeon).", "ωB97X-D3(BJ) relaxations of a neutral species, with its vibrations, and its single points in four functionals and with spin–orbit coupling, and its ions at that structure, its Hartree–Fock orbitals and its dipole in small fields, in PySCF (19 atoms): 2,654 s on 8 vCPUs (AMD EPYC).", "ωB97X-D3(BJ) relaxations of a cation, with its vibrations, and its single points in four functionals and with spin–orbit coupling, in PySCF (19 atoms): 852 s on 8 vCPUs (AMD EPYC).", "ωB97X-D3(BJ) relaxations of an anion, with its vibrations, and its single points in four functionals and with spin–orbit coupling, in PySCF (19 atoms): 2,102 s on 8 vCPUs (AMD EPYC).", "ωB97X-D3(BJ) relaxations of a neutral species, with its vibrations, and its single points in four functionals and with spin–orbit coupling, and its ions at that structure, its Hartree–Fock orbitals and its dipole in small fields, in PySCF, 2 runs (1 to 15 atoms): 14 to 925 s each on 4 vCPUs (AMD EPYC).", "ωB97X-D3(BJ) relaxations of a cation, with its vibrations, and its single points in four functionals and with spin–orbit coupling, in PySCF, 2 runs (1 to 15 atoms): 10 to 662 s each on 4 vCPUs (AMD EPYC).", "ωB97X-D3(BJ) relaxations of an anion, with its vibrations, and its single points in four functionals and with spin–orbit coupling, in PySCF, 2 runs (1 to 15 atoms): 13 to 408 s each on 4 vCPUs (AMD EPYC).", "ωB97X-D3(BJ) relaxations of a neutral species, with its vibrations, and its single points in four functionals and with spin–orbit coupling, in PySCF (5 atoms): 269 s on 4 vCPUs (AMD EPYC)."]}